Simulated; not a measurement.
{"formula": "Ba2ZnB2S6", "space_group": "C2/m", "property": "relaxed structure and formation energy", "method": {"name": "r²SCAN", "program": "dft", "known_error": "On compounds other than oxides and halides in our tests, it missed measured formation enthalpies by 0.06 eV per atom and volumes by 1.6% on average. Its competing phases and elements may have used any of our builds. Put on one zero, their energies agreed within 0.13 meV per atom in nine of ten, but about one magnetic run in fifty ended in another state."}, "notes": ["A learned potential took the relaxation's first steps, and DFT finished it. No distortion of lower symmetry was looked for, except any that an order of spins or orbitals brings, so the crystal may be unstable against one.", "The hull is built from a list of measured and predicted phases of these elements, in the same method. Most of those were relaxed by a learned potential and then loosely by DFT, which in a few left the potential's cell as it was.", "A label such as S1 counts that element's sites, in the structure's order.", "Our list of phases has no other structure of this formula, so none was compared.", "The gap in r²SCAN is typically 20 to 30% too narrow, by our tests."], "caution": "Some of these results are doubtful; see the notes after them.", "structure": {"cell": {"a": 11.6, "b": 6.363, "c": 7.447, "beta": 115.45}, "sites": [["Ba", "4i", 0.1999, 0, 0.7003], ["Zn", "2a", 0, 0, 0], ["B", "4i", 0.4537, 0, 0.2274], ["S", "4i", 0.2869, 0, 0.171], ["S", "8j", 0.0444, 0.2536, 0.2702]], "relaxed_in": "r²SCAN", "before_relaxation": {"source": "a calculated one from the Alexandria database", "space_group": "C2/m", "cell": {"a": 11.741, "b": 6.376, "c": 7.546, "beta": 115.18}, "sites": [["Ba", "4i", 0.1979, 0, 0.7019], ["Zn", "2a", 0, 0, 0], ["B", "4i", 0.4579, 0, 0.2269], ["S", "4i", 0.2928, 0, 0.1696], ["S", "8j", 0.0479, 0.2533, 0.2707]]}}, "values": {"formation_energy_eV_per_atom": -1.289, "energy_above_hull_meV_per_atom": 91, "cohesive_energy_eV_per_atom": 4.53, "band_gap_eV": 1.43, "gap_is_direct": false, "least_direct_gap_eV": 1.47, "density_g_per_cm3": 3.71, "volume_Å3_per_atom": 22.56, "magnetic_order": "none", "dimensions_of_bonding": 3, "is_polar": false, "nearest_neighbours_Å": {"B–S": 1.8, "Zn–S": 2.46, "Ba–S": 3.2}, "neighbours": {"Ba": "9 S at 3.20 to 3.35 Å", "Zn": "6 S (4 at 2.46 and 2 at 3.01 Å) [ZnS₆ octahedron, uneven bonds, angles 81 to 99°]", "B": "3 S (1 at 1.80 and 2 at 1.84 Å)", "S1": "1 B at 1.80 Å, 1 Zn at 3.01 Å and 3 Ba (1 at 3.20 and 2 at 3.31 Å)", "S2": "1 B at 1.84 Å, 1 Zn at 2.46 Å (B–S–Zn 121°) and 3 Ba (1 at 3.28, 1 at 3.34 and 1 at 3.35 Å)"}, "shortest_distances_of_other_pairs_Å": {"Ba–Zn": 3.85}, "lowest_mixture_of_other_formulas": [{"formula": "Ba7B4S13", "space_group": "C2/c", "share_of_atoms": 0.436, "formation_energy_eV_per_atom": -1.745, "structure_is_from": "the Materials Project"}, {"formula": "BaB2S4", "space_group": "Cc", "share_of_atoms": 0.382, "formation_energy_eV_per_atom": -1.154, "structure_is_from": "the Materials Project"}, {"formula": "ZnS", "space_group": "F-43m", "share_of_atoms": 0.182, "formation_energy_eV_per_atom": -0.982, "structure_is_from": "the Materials Project"}], "energy_above_that_mixture_meV_per_atom": 91}, "notes_on_the_results": {"notes": ["In a separate calculation of its elastic constants at 0 K, a strain lowered the structure's energy, so it came out mechanically unstable. These values are for it undistorted.", "Through its 9 S, Ba shares faces with 1 Ba and 1 Zn, edges with 4 Ba, 3 Zn and 3 B, and corners with 6 Ba and 3 B. Through its 6 S, Zn shares faces with 2 Ba, edges with 6 Ba, and corners with 6 B. Through its 3 S, B shares edges with 3 Ba, and corners with 3 Ba and 3 Zn.", "The formation energy is relative to bcc Ba, hcp Zn, α-rhombohedral B and orthorhombic S₈.", "No moments survive from a start with parallel spins.", "The band gap is indirect, from the zone-boundary point k = (0, 0, 0.5) to a point near k = (0.29, 0, −0.22). The least direct gap lies at a point near k = (0.12, 0, −0.18). Here k is in the reciprocal axes of the conventional cell."]}, "run_times": {"relaxation_and_ground_state": ["The learned potential PET-MAD, first guess at the structure, which DFT may not use (11 atoms): 17 s on 4 vCPUs (AMD EPYC).", "r²SCAN single point, 2 runs (11 atoms): 10 s (36 k-points, spin-polarised) and 14 s (180 k-points) on 4 vCPUs (AMD EPYC).", "r²SCAN relaxation (11 atoms, 36 k-points, 6 steps): 16 s on 4 vCPUs (AMD EPYC).", "r²SCAN single point with band energies (11 atoms, 36 k-points, bands at 107 k-points): 9 s on 16 vCPUs (AMD EPYC).", "r²SCAN single point with band energies, 2 runs (11 atoms, 36 k-points): 8 s (bands at 11 k-points) and 11 s (bands at 38 k-points) on 4 vCPUs (AMD EPYC).", "Together these used 7.5 vCPU-minutes."]}}